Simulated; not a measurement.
{"formula": "YMnO3", "space_group": "P6_3/mmc", "property": "magnetic ground state among collinear orders", "method": {"name": "r²SCAN+U (U = 1.7 eV on Mn)", "program": "dft", "known_error": "On oxides and halides with a U in our tests, it told rightly whether a magnet has a net moment or is an antiferromagnet in 158 of 184, missed measured ordered moments by 0.3 μB on average, and gave an order to 10 of 11 that really have none. Its competing phases and elements may have used one too. Put on one zero, their energies agreed within 0.13 meV per atom in nine of ten, but about one magnetic run in fifty ended in another state."}, "notes": ["The moments are spins alone, and a site's is that within a sphere whose radius is about 0.4 of its atom's shortest bond.", "A real form can lie above another if it is made at high pressure or temperature. DFT can also misrank two forms, as r²SCAN puts rutile above anatase, and hcp Co above bcc.", "In our tests on oxides, the gap in r²SCAN with a U missed measured ones by 0.5 eV on average, and was about as often too wide as too narrow.", "The nearest spins form triangles, whose three spins can't all be opposed. So a non-collinear order, which this search leaves out, may be lower."], "caution": "Some of these results are doubtful; see the notes after them.", "values": {"magnetic_order": "antiferromagnetic", "kind_of_order_is_decided_in_this_method": true, "net_moment_μB_per_formula_unit": 0.0, "site_moments_μB": {"Mn": [3.24, -3.24]}, "list_of_orders": [{"order": "the ground state's order (spins opposed in 2/3 of the Mn–Mn pairs at 3.59 Å, 1/3 at 6.00 Å and 2/3 at 6.22 Å)", "energy_meV_per_magnetic_atom": -2.3}, {"order": "spins opposed in 2/3 of the Mn–Mn pairs at 3.59 Å, 1/3 at 6.00 Å and 1/3 at 6.22 Å", "energy_meV_per_magnetic_atom": -1.8}, {"order": "spins opposed in 2/3 of the Mn–Mn pairs at 3.59 Å, half at 6.00 Å and 2/3 at 6.22 Å", "energy_meV_per_magnetic_atom": -1.7}, {"order": "spins opposed in 2/3 of the Mn–Mn pairs at 3.59 Å, 2/3 at 6.00 Å and 2/3 at 6.22 Å", "energy_meV_per_magnetic_atom": -1.4}, {"order": "parallel spins", "energy_meV_per_magnetic_atom": 0}]}, "measured": ["Measured on YMnO3 (hexagonal, P63cm): saturation moment per atom 0.04 μB (in a saturating field, average per Mn over oxygen-deficient strained film on Al2O3 with coexisting ferromagnetic and antiferromagnetic regions, SQUID magnetometry)."], "structure": {"cell": {"a": 3.582, "c": 11.252}, "sites": [["Y", "2a", 0, 0, 0], ["Mn", "2c", "1/3", "2/3", 0.25], ["O", "2b", 0, 0, 0.25], ["O", "4f", "1/3", "2/3", 0.0846]], "relaxed_in": "r²SCAN+U (U = 1.7 eV on Mn)", "starting_structure": "a calculated one from the Materials Project"}, "ground_state": {"method": "r²SCAN+U", "program": "dft", "energy_above_hull_meV_per_atom": 22}, "notes_on_the_results": {"notes": ["By their coarse meshes of k-points, the list's energies can be several meV off.", "The crystal lies 22 meV per atom above another structure of this formula, a measured one (COD 2011820) in space group P6_3cm.", "Spins are opposed in 2/3 of the Mn–Mn pairs at 3.58 Å. The spins form (100) layers 1.0 to 2.1 Å apart, two up and two down.", "This is the lowest state found from seven collinear starts. The list's distances and energies, per Mn, are from rougher runs with fewer k-points, on the structure relaxed from parallel spins. With the two compared states relaxed and with the full k-points, this state lies 3.4 meV per Mn below parallel spins. The list leaves out further states, from +0.1 up. In the list, the state at 0 is a metal.", "In its magnetic order, a distortion strains the crystal by up to 0.3%, which is averaged out in the structure that is given.", "The electrons with a U may settle in several states, and this is the lowest that a search found in this cell."]}}